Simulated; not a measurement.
{"material": "amorphous Ni₆₆Hf₂₈Si₆", "nominal_atomic_percent": {"Hf": 28.0, "Ni": 66.0, "Si": 6.0}, "how_its_cells_were_made": "The learned potential PET-MAD-S 1.6 cooled 6 melts of about 100 atoms (starting temperature 2200 to 2600 K) at 24 to 29 K/ps, with its pressure corrected to DFT's, to 45% of their starting temperature, and then to 300 K in a few ps. VASP, in r²SCAN at one k-point, without spin, then relaxed each glass's atoms and volume at 0 K. So fast a quench leaves more disorder than a real glass has, and the composition may really crystallise or unmix.", "cell": "Number 5 of 6. One cell's values scatter about the glass's.", "atoms_in_the_cell": {"Hf": 28, "Ni": 66, "Si": 6}, "structure": {"method": "A learned potential's quench, relaxed in r²SCAN by VASP.", "cubic_cell_side_angstrom": 11.025, "positions_angstrom": {"Hf": [[4.67, 9.8, 4.97], [5.94, 10.08, 8.0], [3.01, 9.48, 0.72], [8.55, 0.86, 7.91], [2.38, 6.54, 0.38], [10.29, 6.85, 1.77], [10.3, 9.41, 9.07], [10.81, 3.43, 8.41], [6.72, 5.77, 9.5], [0.6, 2.31, 0.37], [10.12, 8.07, 5.03], [7.72, 4.35, 2.67], [0.87, 3.62, 4.82], [2.23, 7.79, 4.88], [10.81, 10.31, 1.65], [9.1, 0.31, 4.42], [1.97, 10.71, 8.06], [3.47, 5.26, 3.09], [3.99, 3.22, 5.82], [7.3, 2.97, 5.62], [7.28, 7.49, 1.29], [7.61, 0.01, 1.23], [3.71, 6.17, 7.61], [4.61, 0.94, 2.42], [3.88, 3.32, 0.42], [8.55, 3.06, 10.72], [7.7, 6.15, 6.32], [0.64, 6.42, 8.77]], "Ni": [[4.26, 5.39, 10.0], [5.91, 3.38, 9.74], [6.18, 8.17, 3.59], [2.21, 10.24, 5.69], [1.96, 0.63, 1.97], [0.25, 1.72, 3.11], [2.17, 8.43, 9.26], [2.66, 5.39, 5.43], [6.93, 0.17, 5.95], [8.1, 6.77, 3.8], [3.93, 10.17, 9.42], [0.98, 8.39, 7.05], [5.76, 4.95, 4.99], [9.41, 7.15, 10.1], [5.32, 9.49, 1.88], [3.88, 7.8, 2.82], [9.53, 4.32, 6.36], [2.85, 1.22, 4.44], [7.23, 1.81, 3.27], [10.72, 4.86, 10.75], [6.99, 1.3, 9.8], [6.38, 2.41, 1.03], [10.71, 10.46, 6.55], [7.9, 3.4, 8.13], [10.96, 0.99, 8.62], [2.08, 2.15, 9.11], [4.44, 7.78, 9.48], [1.03, 10.83, 10.49], [2.83, 9.97, 3.29], [1.87, 4.32, 7.41], [7.77, 9.97, 9.76], [5.77, 6.06, 2.88], [3.03, 1.02, 10.98], [0.4, 6.02, 6.09], [3.66, 8.77, 7.21], [1.39, 8.16, 2.39], [10.33, 4.12, 2.21], [9.26, 1.87, 1.91], [9.14, 9.02, 0.49], [9.56, 0.6, 10.6], [5.91, 7.56, 7.37], [5.37, 1.38, 4.8], [5.83, 4.47, 7.4], [0.9, 5.9, 3.54], [6.7, 10.54, 3.58], [8.46, 9.44, 6.99], [4.05, 0.61, 6.82], [5.3, 0.28, 0.03], [2.61, 2.87, 2.74], [5.26, 3.39, 3.11], [5.97, 1.93, 7.54], [1.94, 4.43, 9.9], [8.7, 9.09, 2.98], [9.15, 5.29, 8.72], [3.86, 3.5, 8.5], [9.77, 7.32, 7.47], [0.53, 8.3, 0.01], [6.02, 4.86, 0.81], [4.69, 7.07, 5.21], [4.89, 7.08, 0.67], [0.45, 9.88, 4.05], [1.78, 1.94, 6.74], [8.51, 5.41, 0.44], [1.48, 4.57, 1.45], [10.19, 1.96, 6.31], [9.42, 2.97, 4.16]], "Si": [[4.45, 1.39, 9.18], [0.74, 0.83, 5.11], [7.88, 7.99, 8.6], [5.76, 9.15, 10.69], [9.81, 5.37, 4.31], [7.51, 8.98, 5.09]]}}, "density": {"method": "The volume that VASP's r²SCAN gave after the learned potential's quench.", "known_error": "Against 31 measured amorphous metals it was 3% high on average, and its root-mean-square error in a change was 9%.", "g_per_cm3": 11.2}, "resistivity": {"method": "Calculated by the Kubo–Greenwood formula, in r²SCAN without spin, by our plane-wave PAW DFT code, at 500 eV on a shifted 3×3×3 mesh. The formula's delta function is broadened to a half-width of 0.1 eV at 1/e of its height. The conductivity is averaged over the axes. The structure is VASP's relaxed one, with no thermal motion, so the temperature enters only by the Fermi function. Spin–orbit coupling, localisation beyond the cell, and a real sample's impurities, voids and surfaces are left out.", "known_error": "It narrowly missed our bar on 93 measured amorphous metals with under 40% of Mn, Fe and Co. It was about 10% low on average, and the root-mean-square error of the logarithm was 26% (32% among films), against 53% for one constant. By a split made afterwards, the 71 that are based on transition metals give 21% against 28%, with 83% of clearly different pairs in the right order, where our bar is 85%. All ten that measure over 300 µΩ cm came out at 0.4 to 0.7 of that. Only one of the 93 held nitrogen, and none was a boride or phosphide of an early transition metal.", "at_300_k_microohm_cm": 176.0, "at_other_broadenings_microohm_cm": {"0.05 eV": 205.0, "0.2 eV": 162.0, "0.4 eV": 167.0}, "notes_on_the_results": {"cautions": ["Among the checked alloys that were calculated at 100 to 200 µΩ cm, one constant did as well as this method (22%), so a small difference from another such alloy may not be real."]}}, "density_of_states": {"method": "Our sums over the same levels, in r²SCAN without spin, by our plane-wave PAW DFT code, each broadened by exp(−x²/s²) with s = 0.15 eV, and counting both spins.", "known_error": "It wasn't checked against measurements. A measured Sommerfeld coefficient is larger than the bare one, by the electrons' coupling to vibrations and spins.", "at_the_fermi_level_per_ev_and_atom": 0.6}, "run_times": ["r²SCAN ground state and Kubo–Greenwood sums in our DFT code (100 atoms): 382 s on 16 vCPUs (AMD EPYC)."]}